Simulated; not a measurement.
{"formula": "TaCoRuPt", "space_group": "Pmmm", "property": "plasma frequency and Fermi velocity", "method": {"name": "r²SCAN", "program": "The DFT code and BoltzTraP2 26.3.1", "known_error": "In our tests on 28 metals, its plasma frequencies missed the measured ones by 13% in the median and were mostly too high, most of all in the magnets Fe and FeSn, at 1.7 and 2.6 times the measured."}, "notes": ["BoltzTraP2 interpolated the bands from 765 irreducible k-points. The sums over the Fermi surface are at 300 K, without spin–orbit coupling. The plasma frequency is Drude's, unscreened. All electrons are taken to have one mean free path λ, which isn't calculated. Correlations that make electrons heavier are left out.", "These are the figures of the magnetic order that is given, and can change much with that order.", "The remaining notes are on the crystal's structure and ground state.", "r²SCAN puts the magnetic metals Cr, Fe and Co too low in energy beside many of their compounds, so one that has been made can seem unstable, most of all where that element is among its competing phases.", "r²SCAN can give a metal moments that are too large, or that the real one lacks, and can choose the wrong order."], "values": {"plasma_frequency_eV": 4.3, "rms_fermi_velocity_1e5_m_per_s": 4.63, "resistivity_times_mean_free_path_1e-16_ohm_m2": 13.5, "lowest_plasma_frequency_eV": 3.27, "highest_plasma_frequency_eV": 4.86, "resistivity_times_mean_free_path_along_best_axis_1e-16_ohm_m2": 9.83, "resistivity_times_mean_free_path_along_worst_axis_1e-16_ohm_m2": 24.5}, "structure": {"cell": {"a": 3.837, "b": 3.735, "c": 3.961}, "sites": [["Ta", "1a", 0, 0, 0], ["Co", "1d", 0.5, 0, 0.5], ["Ru", "1f", 0.5, 0.5, 0], ["Pt", "1g", 0, 0.5, 0.5]], "relaxed_in": "r²SCAN", "starting_structure": "a calculated one from the Alexandria database"}, "ground_state": {"method": "r²SCAN", "program": "dft", "energy_above_hull_meV_per_atom": 8, "magnetic_order": "antiferromagnetic"}, "notes_on_the_results": {"notes": ["The plasma frequency is 4.86 eV along b, 4.58 along c and 3.27 along a, with a root mean square of 4.30. On their own k-mesh, these sums have 0.47 states per eV and atom at the Fermi level.", "The resistivity times λ is 9.83 × 10⁻¹⁶ Ω m² along b, 12.5 along c and 24.5 along a, with a harmonic mean of 13.5."]}, "run_times": {"this_property": ["r²SCAN single point with band energies, 6 runs (8 atoms, 1,872 k-points, spin-polarised): from 34 s (bands at 383 k-points) to 47 s (bands at 320 k-points) on 16 vCPUs, summing to 3.9 min.", "BoltzTraP2, band interpolation and Boltzmann transport, 3 runs (8 atoms): from 6 s (14 bands, 124 irreducible k-points) to 13 s (16 bands, 765 irreducible k-points) on 4 vCPUs (AMD EPYC), summing to 27 s.", "Together these used 64 vCPU-minutes."]}}